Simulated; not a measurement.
{"formula": "BaHgSnS4", "space_group": "Ama2", "property": "piezoelectric response", "method": {"name": "r²SCAN+rVV10, from the Berry phases and stresses of strained cells, the Born charges and the vibrations at Γ, at 0 K, with the response to a field in r²SCAN", "program": "dft", "known_error": "In our tests of r²SCAN on three crystals like wurtzite, d₃₃ was 2 to 20% from the measured one, and a soft crystal's coefficients, or those whose electrons' and atoms' parts largely cancel, can be much further off."}, "notes": ["The coefficients are the independent ones of one domain, in Voigt's notation, with x along a and y in the plane of a and b. e is for a held strain, and d for a free crystal. Both change sign in the inverted crystal.", "The values leave out spin–orbit coupling.", "The remaining notes are on the crystal's structure and ground state.", "A measured crystal that otherwise matches it is reported with a distortion to a lower symmetry, which the calculated one lacks.", "The gap in r²SCAN+rVV10 is typically 20 to 30% too narrow, by our tests."], "caution": "Some of these results are doubtful; see the notes after them.", "structure": {"cell": {"a": 10.829, "b": 10.831, "c": 6.663}, "sites": [["Ba", "4a", 0, 0, 0], ["Hg", "4b", 0.25, 0.1749, 0.45], ["Sn", "4b", 0.25, 0.2875, 0.9853], ["S", "4b", 0.25, 0.0959, 0.7913], ["S", "4b", 0.25, 0.4477, 0.747], ["S", "8c", 0.079, 0.2658, 0.2151]], "relaxed_in": "r²SCAN+rVV10", "starting_structure": "a calculated one from the Materials Project"}, "values": {"largest_longitudinal_e_C_per_m2": null, "largest_longitudinal_d_pC_per_N": null, "largest_shear_d_pC_per_N": null, "size_of_hydrostatic_d_pC_per_N": null, "largest_longitudinal_g_mV_m_per_N": null, "largest_thickness_coupling_k2_percent": null, "largest_shear_thickness_coupling_k2_percent": null, "largest_clamped_film_e31f_C_per_m2": null, "largest_harvesting_figure_GPa": null, "e_C_per_m2": null, "d_pC_per_N": null}, "ground_state": {"method": "r²SCAN+rVV10", "program": "dft", "energy_above_hull_meV_per_atom": 4, "magnetic_order": "none"}, "notes_on_the_results": {"notes": ["No reliable coefficients were found. With the atoms free, the lowest eigenvalue of the elastic constants, which counts a shear's constant twice, is −21.0 GPa. That rests on the vibration at 5 cm⁻¹, a small error in which would change it greatly, so the calculation can't tell whether the crystal is mechanically stable. The lowest eigenvalue belongs to the strain ε₅, with x along a and y in the plane of a and b. What the strained cells gave in r²SCAN+rVV10 follows. Those numbers are for a cell that is held in this shape, and don't count as results. Elastic constants, with the atoms free and no field: C₁₁ = 50.1, C₁₂ = 23.0, C₁₃ = 26.9, C₂₂ = 56.3, C₂₃ = 24.9, C₃₃ = 82.8, C₄₄ = 21.7, C₅₅ = −10.5 and C₆₆ = 14.3 GPa. Piezoelectric stress coefficients, with x along a and y in the plane of a and b: e₁₅ = −4.18, e₂₄ = −0.19, e₃₁ = 0.02, e₃₂ = −0.26 and e₃₃ = −0.12 C/m².", "The lowest vibration at Γ, at 5 cm⁻¹, is too near zero to tell whether the crystal would distort."]}, "run_times": {"this_property": ["r²SCAN+rVV10 finite-difference Γ-point phonons with their ground state (14 atoms, 48 k-points): 2.0 min on 16 vCPUs (AMD EPYC).", "r²SCAN DFPT permittivity and Born charges with their ground state (14 atoms, 48 k-points, further k-points of its own for the field's response): 34 s on 16 vCPUs (AMD EPYC).", "r²SCAN+rVV10 single point with Berry-phase polarisation, 7 runs (14 atoms, 48 k-points): 20 to 30 s each on 4 vCPUs (AMD EPYC), summing to 2.9 min.", "Together these used 53 vCPU-minutes."]}}